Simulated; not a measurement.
{"formula": "CaPtZn2Si", "space_group": "Imm2", "property": "orbital make-up of the electronic states", "method": {"name": "r²SCAN, with Löwdin's projections of the states", "program": "our DFT code", "known_error": "In our tests on 61 crystals, our DFT code and VASP agreed within 0.05 eV on a centre and 1 point on a share nine times in ten, but another choice of orbitals often changes a share by 10 to 60% of itself, and typically moves a centre by 0.1 eV, or by 0.3 for an early metal's d and 0.7 for a metal's p."}, "notes": ["Our DFT code projects the states on free atoms' orbitals, made orthogonal by Löwdin's method, and our own script averages over energy, so counts and shares are approximate.", "A shell's centre is the mean energy of the middle 80% of its filled states, over all its element's atoms, and its marks are the means around their 10% and 90% points. Its count includes its share of the bonds, so a formally empty shell has one too.", "In our tests against measurement (in arXiv:1505.05245 and arXiv:2007.11150), r²SCAN put the d states of Zn and Cd 1.6 to 3.2 eV too high.", "Energies are from the Fermi level, and states are counted down to −12 eV, or −17 for Zn 3d and Si 3p. A shell may have gaps between its marks, so its centre is a mean and needn't be a level. Weight in a distant band can pull a mark far out, and the centre too.", "Densities of states are of both spins, and are converged to about 5%, except beside narrow peaks and in dips. Those at the Fermi level are averaged over about 0.1 eV, so beside a steep edge they take in its tail.", "The rest of the states lies in shells that aren't named, such as most elements' outer s, or in no orbital, as between the atoms. Most metals' empty p shells aren't projected on, so their neighbours' counts and shares take in part of that weight.", "The empty d shell of Ca is projected on for the shares, and not for the counts.", "The d shell of Ca is wide enough to take in part of the neighbours' states, so its weight at the Fermi level can be too high.", "These states are calculated without spin–orbit coupling, which would split Pt 5d."], "structure": {"cell": {"a": 4.098, "b": 4.148, "c": 10.474}, "sites": [["Ca", "2a", 0, 0, 0], ["Pt", "2b", 0, 0.5, 0.239], ["Zn", "2a", 0, 0, 0.3876], ["Zn", "2b", 0, 0.5, 0.7481], ["Si", "2a", 0, 0, 0.6199]], "relaxed_in": "r²SCAN", "starting_structure": "a calculated one from the Alexandria database"}, "values": {"filled_shells": {"Pt 5d": {"electrons_per_atom": 9.2, "centre_eV": -3.68, "lower_mark_eV": -5.6, "upper_mark_eV": -1.8}, "Zn 3d": {"electrons_per_atom": 10.0, "centre_eV": -7.58, "lower_mark_eV": -8.0, "upper_mark_eV": -7.0}, "Si 3p": {"electrons_per_atom": 3.7, "centre_eV": -3.34, "lower_mark_eV": -6.7, "upper_mark_eV": -0.6}}, "states_at_the_fermi_level_per_eV_per_atom": 0.42, "mean_states_per_eV_per_atom_in_ranges_from_the_fermi_level": {"−1.5 to 0 eV": 0.47, "−0.3 to 0 eV": 0.45, "0 to 0.3 eV": 0.41, "0 to 1.5 eV": 0.34}, "shares_at_the_fermi_level_percent": {"Si 3p": 25, "Ca 3d": 22, "Pt 5d": 16, "Zn 3d": 1, "the rest": 35}, "states_at_the_fermi_level_per_eV_per_atom_of_its_element": {"Ca 3d": 0.47, "Pt 5d": 0.33, "Zn 3d": 0.014, "Si 3p": 0.53}}, "ground_state": {"method": "r²SCAN", "program": "our DFT code", "energy_above_hull_meV_per_atom": 89, "magnetic_order": "none"}, "notes_on_the_results": {"notes": ["Within 1.5 eV of the Fermi level the density of states, per eV and atom and averaged over about 0.1 eV, is highest (0.63) at −1.30 eV. It stays above half of that from −1.68 to +1.03 eV, which reaches beyond those 1.5 eV. Within 1.5 eV of the Fermi level it is lowest (0.23) at the upper end of that range."]}, "run_times": {"this_property": ["Our DFT code, r²SCAN single point with density of states, 2 runs (5 atoms, 9×9×9 k-mesh, 17×17×17 k-mesh for the density of states): 20 to 28 s each on 16 vCPUs (AMD EPYC).", "Of these, the runs added for the analysis of the shells (methods run: r²SCAN) used 5.3 vCPU-minutes.", "Of these, the runs added for the analysis of the Fermi level (methods run: r²SCAN) used 7.5 vCPU-minutes.", "A calculation may also rest on runs that weren't added for it."]}}